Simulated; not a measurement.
{"formula": "KNbS2", "space_group": "P6_3/mmc", "property": "band gap", "method": {"name": "HSE06, without phonons or spin–orbit coupling, but for the values that name the coupling", "program": "dft", "known_error": "In our tests on 150 semiconductors to which it gave 1 to 4 eV, HSE06 missed the measured gap by 0.3 eV on average, and was up to about 1 eV too narrow in ionic ones."}, "structure": {"cell": {"a": 3.463, "c": 15.542}, "sites": [["K", "2a", 0, 0, 0], ["Nb", "2b", 0, 0, 0.25], ["S", "4f", "1/3", "2/3", 0.1512]], "relaxed_in": "r²SCAN", "starting_structure": "a calculated one from the Materials Project"}, "values": {"band_gap_eV": 1.29, "gap_type": "indirect", "valence_top_at": "Γ", "conduction_bottom_at": "K", "least_direct_gap_eV": 1.6, "least_direct_gap_at": "K", "band_gap_with_spin_orbit_eV": 1.28}, "ground_state": {"method": "r²SCAN", "program": "dft", "energy_above_hull_meV_per_atom": 0, "band_gap_eV": 0.99, "magnetic_order": "none"}, "notes_on_the_results": {"notes": ["The gap with spin–orbit coupling is HSE06's, less the 0.01 eV that the coupling takes from the gap in r²SCAN on this structure."]}, "run_times": {"this_property": ["HSE06 single point with band energies (8 atoms, 128 k-points, bands at 5 k-points): 21 s on 16 vCPUs (AMD EPYC).", "r²SCAN+SOC single point with band energies (8 atoms, 98 k-points, with a search for the band edges over many further k-points): 6 s on 16 vCPUs (AMD EPYC).", "Together these used 7.2 vCPU-minutes.", "Of these, the runs added for a study of the band edges with spin–orbit coupling (methods run: r²SCAN+SOC) used 96 vCPU-seconds.", "A calculation may also rest on runs that weren't added for it."]}}